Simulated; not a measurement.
{"formula": "InSn2Bi", "space_group": "I4/mmm", "property": "optical response and colour of a metal", "method": {"name": "r²SCAN+rVV10", "program": "dft", "known_error": "In our tests on 21 metals, its reflectance near 633 nm missed the measured one by 4 percentage points in the median, but by 19 to 28 in copper, TiN and AuAl₂, and in an earlier test by 38 in VN."}, "notes": ["The spectrum is that of independent particles, without local fields or spin–orbit coupling. The free electrons' damping isn't calculated, but taken as 0.1 eV. The transitions between bands are smeared by 0.1 eV, and their lifetimes, which would smooth peaks and dips, are left out.", "A reflectance is a flat surface's at normal incidence, and the colour is that of its mirror reflection in daylight. They and ε are means over polarisations. The film is free-standing and has that mean ε, and the sunlight is AM1.5G. The sphere is far smaller than the wavelength, and a value for a range is a mean over photon energy.", "The lowest plasmon is taken as the first energy at which ε₁ rises through zero with an ε₂ under 2, or under 5 if that zero is sharp. The strongest peak of energy loss can lie far higher. Over 8 eV ε₁ often grazes zero, so the plasmon can be many eV wide, and another zero could have counted. Its energy hasn't been tested against measurement."], "caution": "The crystal's structure or ground state is in some doubt; see the notes after the results.", "values": {"unscreened_plasma_energy_of_free_electrons_eV": 8.86, "least_unscreened_plasma_energy_over_polarisations_eV": 8.64, "polarisation_of_plasmon_and_onset": "none, as they are those of the mean ε", "lowest_plasmon_eV": 13.4, "interband_onset_eV": null, "reflectance_percent": {"450 nm": 88, "550 nm": 88, "633 nm": 88, "650 nm": 88}, "permittivity_at_633_nm": {"ε1": -34, "ε2": 14}, "interband_ε2": {"0.5 eV": 107, "0.75 eV": 105, "1 eV": 56, "1.25 eV": 30, "1.5 eV": 23, "2 eV": 12, "3 eV": 3.8, "5 eV": 3.0}, "plasmonic_quality_−ε1/ε2_at_633_nm": 2.4, "colour_CIELAB": {"L*": 95, "a*": 0, "b*": 0, "C*": 0}, "sunlight_absorbed_by_an_opaque_piece_percent": 11, "daylight_through_a_10_nm_film_percent": 19, "width_of_hyperbolic_range_eV": 0.0, "absorption_of_a_small_sphere_in_water_um2_per_um3": {"400 to 700 nm": 5.3, "700 to 1350 nm": 1.0}, "mean_interband_ε2_from_800_to_2500_nm": 63}, "structure": {"cell": {"a": 6.174, "c": 6.148}, "sites": [["In", "2a", 0, 0, 0], ["Sn", "4c", 0, 0.5, 0], ["Bi", "2b", 0, 0, 0.5]], "relaxed_in": "r²SCAN+rVV10", "starting_structure": "a calculated one from the Alexandria database"}, "ground_state": {"method": "r²SCAN+rVV10", "program": "dft", "energy_above_hull_meV_per_atom": 107, "magnetic_order": "none"}, "notes_on_the_results": {"notes": ["The free electrons' plasma energy is 8.86 eV (9.0 across c and 8.6 along c). With the transitions between bands, the lowest plasmon lies at 13.40 eV, where the mean ε₁ rises through zero and ε₂, with the free electrons' part, is 0.26.", "Up to 8 eV, the mean ε₂ of the transitions between bands has a local peak of 5.1 at 5.4 eV. It is already over 1 at 0.3 eV, the lowest energy that is looked at, so no onset is given. A clear window, in which it stays under 1 just above the plasmon, is looked for only where the plasmon lies under 5 eV.", "Between 0.5 and 5 eV, a small sphere of it in water absorbs with its most prominent peak at 4.55 eV, where its cross-section for each volume is 245 μm² per μm³ and ε is −3.6 + 1.9i. The sphere's plasmon needs ε₁ near −3.5 and a small ε₂.", "The remaining notes are on the crystal's structure and ground state.", "The crystal's relaxation began in space group Cm with 4 atoms in the primitive cell, and ended within 0.03 Å of the higher symmetry of space group I4/mmm.", "Started from a learned potential's guess instead, DFT relaxes the crystal into another form, with space group Cm and 28.47 Å³ per atom, which is 31 meV per atom lower, and which the energy above the hull doesn't count."]}, "run_times": {"this_property": ["r²SCAN+rVV10 single point with independent-particle optics (4 atoms, 500 k-points, 63 bands, k·p interpolation between the k-points): 86 s on 4 vCPUs (AMD EPYC)."]}}